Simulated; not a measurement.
{"formula": "K2CaCl6", "space_group": "C2/m", "property": "electric field gradients and quadrupole couplings", "method": {"name": "r²SCAN+rVV10", "program": "dft", "known_error": "In our tests on 74 crystals, 83 quadrupole couplings of various elements lay typically 10% from the measured ones, and within 25% four times in five, though small ones can be far off."}, "notes": ["The gradients are for atoms at rest. Vzz is the tensor's principal value of largest size. A coupling is the size of eQVzz/h, for the isotope's tabulated quadrupole moment Q (Stone, IAEA, INDC(NDS)-0833, 2021). A site's number counts its element's sites in the structure's order.", "The remaining notes are on the crystal's structure and ground state.", "The gap of a halide in r²SCAN+rVV10 is typically 25 to 35% too narrow, by our tests."], "caution": "Some of these results are doubtful; see the notes after them.", "values": {"sites": {"K": {"Vzz_1e21_V_per_m2": 0.72, "asymmetry": 0.92, "isotope": "39K", "quadrupole_coupling_size_MHz": 1.05, "highest_NQR_line_MHz": 0.593}, "Ca": {"Vzz_1e21_V_per_m2": -2.7, "asymmetry": 0.72, "isotope": "43Ca", "quadrupole_coupling_size_MHz": 2.67, "highest_NQR_line_MHz": 0.54}, "Cl1": {"Vzz_1e21_V_per_m2": 2.92, "asymmetry": 0.49, "Vzz_axis": "towards a neighbouring Ca", "isotope": "35Cl", "quadrupole_coupling_size_MHz": 5.77, "highest_NQR_line_MHz": 3.0}, "Cl2": {"Vzz_1e21_V_per_m2": 3.22, "asymmetry": 0.82, "Vzz_axis": "towards a neighbouring Cl", "isotope": "35Cl", "quadrupole_coupling_size_MHz": 6.36, "highest_NQR_line_MHz": 3.52}, "Cl3": {"Vzz_1e21_V_per_m2": 49.1, "asymmetry": 0.01, "Vzz_axis": "towards a neighbouring Cl", "isotope": "35Cl", "quadrupole_coupling_size_MHz": 97.0, "highest_NQR_line_MHz": 48.5}}}, "structure": {"cell": {"a": 14.447, "b": 4.283, "c": 9.209, "beta": 115.95}, "sites": [["K", "4i", 0.2075, 0, 0.6845], ["Ca", "2a", 0, 0, 0], ["Cl", "4i", 0.1437, 0, 0.3088], ["Cl", "4i", 0.3863, 0, 0.0415], ["Cl", "4i", 0.4677, 0, 0.3734]], "relaxed_in": "r²SCAN+rVV10", "starting_structure": "a calculated one from the Alexandria database"}, "ground_state": {"method": "r²SCAN+rVV10", "program": "dft", "energy_above_hull_meV_per_atom": 61, "magnetic_order": "none"}, "notes_on_the_results": {"notes": ["By Löwdin's projections, Cl1's p orbital along the axis of Vzz holds 1.87 electrons, and the two across it 1.92 each on average; Cl2's p orbital along the axis of Vzz holds 1.81 electrons, and the two across it 1.88 each on average; Cl3's p orbital along the axis of Vzz holds 1.15 electrons, and the two across it 1.97 each on average. These counts move charge from anions to cations, so they compare only between sites with like neighbours, and to about 0.03 electron. In our tests such counts followed large changes of a gradient, but not always those of about 10%.", "Where the asymmetry is near 1, Vzz's sign and axis say little."]}, "run_times": {"this_property": ["r²SCAN+rVV10 single point with electric field gradients (9 atoms, 189 k-points): 7 s on 16 vCPUs (Intel Xeon).", "r²SCAN+rVV10 single point (9 atoms, 189 k-points): 8 s on 16 vCPUs (Intel Xeon).", "Together these used 4.0 vCPU-minutes."]}}